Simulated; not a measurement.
{"formula": "SnS", "space_group": "Cmcm", "property": "electronic permittivity and Born charges", "method": {"name": "HSE06 perturbation theory, with the ions held, on the structure from r²SCAN+rVV10", "program": "dft", "known_error": "In our tests of HSE06 on 19 crystals without moments, the electronic permittivity was typically 2% from the measured one, and at worst 35% too low."}, "notes": ["The indices and the reflectance, at normal incidence, hold well below the gap and above the vibrations, and the polarisability is by Clausius and Mossotti's relation. A single permittivity is a mean over directions, and the single index and the reflectance follow from the mean electronic permittivity. The principal indices are listed lowest first, and the birefringence is their spread.", "Tensors have x along a and y in the plane of a and b, and a Born tensor is that of the atom at its site's listed position, with a row for each direction of the field.", "The values leave out spin–orbit coupling.", "The remaining notes are on the crystal's structure and ground state.", "A real form can lie above another if it is made at high pressure or temperature. DFT can also misrank two forms, as r²SCAN puts rutile above anatase, and hcp Co above bcc."], "caution": "Some of these results are doubtful; see the notes after them.", "structure": {"cell": {"a": 4.062, "b": 11.566, "c": 4.063}, "sites": [["Sn", "4c", 0, 0.1251, 0.25], ["S", "4c", 0, 0.3476, 0.25]], "relaxed_in": "r²SCAN+rVV10", "starting_structure": "a calculated one from the Materials Project"}, "values": {"electronic_permittivity": 15.4, "refractive_index": 3.92, "principal_refractive_indices": [3.409, 3.991, 4.311], "birefringence": 0.901, "reflectance_below_the_gap": 0.352, "electronic_polarisability_Å3_per_formula_unit": 9.43, "electronic_permittivity_tensor": [[15.9, 0, 0], [0, 11.6, 0], [0, 0, 18.6]], "born_charges_e": [{"site": "Sn", "mean": 4.51, "tensor": [[4.96, 0, 0], [0, 3.23, 0], [0, 0, 5.35]]}, {"site": "S", "mean": -4.51, "tensor": [[-4.96, 0, 0], [0, -3.23, 0], [0, 0, -5.35]]}]}, "measured": ["Measured on SnS (Pnma): electronic permittivity 19 (single crystal, along b, 300 K, oscillator fit to polarised far-infrared reflectivity).", "Measured on SnS (Pnma): electronic permittivity 14 (single crystal, along c, 300 K, oscillator fit to polarised far-infrared reflectivity).", "Measured on SnS (orthorhombic): refractive index 3.6 (single crystal, infrared, extrapolated to zero wavelength, excluding lattice and free-carrier parts, infrared reflection)."], "ground_state": {"method": "r²SCAN+rVV10", "program": "dft", "energy_above_hull_meV_per_atom": 23, "magnetic_order": "none"}, "notes_on_the_results": {"notes": ["Light that passes straight through the layers has indices of 3.991 and 4.311, which differ by 0.319.", "Where the gap without exact exchange is narrow or closed, as it is here, HSE06's electronic permittivity can be far off.", "The structure's stability wasn't tested in HSE06. In r²SCAN+rVV10 a vibration at Γ is imaginary, at 94i cm⁻¹.", "The remaining notes are on the crystal's structure and ground state.", "The crystal lies 23 meV per atom above another structure of this formula, a measured one (COD 8104281) in space group Pnma.", "In r²SCAN+rVV10, a gap as narrow as this crystal's is often half the real one, or less."]}, "run_times": {"this_property": ["HSE06 single point (4 atoms, 120 k-points): 5.5 min on 16 vCPUs (Intel Xeon).", "HSE06 DFPT permittivity and Born charges with their ground state (4 atoms, 120 k-points, 2,800-point k-mesh for the field's response in a reduced basis, 18-point k-mesh for the exact exchange in that response): 14 min on 32 vCPUs (Intel Xeon).", "Together these used 9.1 vCPU-hours."]}}